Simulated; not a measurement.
{"formula": "Rb2K3IO6", "space_group": "C2/m", "property": "spin–orbit splittings at the band edges", "method": {"name": "r²SCAN with spin–orbit coupling", "program": "dft", "known_error": "In our tests on 11 semiconductors with no atom heavier than tellurium, r²SCAN's split-off energies were typically 5% under the measured ones (in Carrier and Wei, arXiv:cond-mat/0403409), while its gaps are usually too narrow, and its spin splittings have had only one test against measurement (Sakano et al., arXiv:1205.3005)."}, "notes": ["The bands, and so the gap, were made self-consistent with spin–orbit coupling, with no atom moved.", "The crystal has an inversion, which with time reversal keeps every level twofold, so no band's spins are split.", "Coordinates of k are in the reciprocal axes of the conventional cell.", "The remaining notes are on the crystal's structure and ground state.", "The gap in r²SCAN is typically 20 to 30% too narrow, by our tests."], "values": {"r²SCAN_gap_without_the_coupling_eV": 2.48, "r²SCAN_gap_with_the_coupling_eV": 2.48, "valence_top_at": "near k = (0.53, 0.42, −0.5)", "conduction_bottom_at": "Γ", "valence_spin_splitting_meV": 0, "valence_spin_splitting_coefficient_α_eV_Å": 0, "conduction_spin_splitting_meV": 0, "conduction_spin_splitting_coefficient_α_eV_Å": 0}, "structure": {"cell": {"a": 6.498, "b": 11.068, "c": 6.478, "beta": 112.6}, "sites": [["Rb", "4g", 0, 0.3221, 0], ["K", "2a", 0, 0, 0], ["K", "4h", 0, 0.1651, 0.5], ["I", "2d", 0, 0.5, 0.5], ["O", "4i", 0.3272, 0, 0.6799], ["O", "8j", 0.1899, 0.3776, 0.6875]], "relaxed_in": "r²SCAN", "starting_structure": "a calculated one from the Open Quantum Materials Database"}, "ground_state": {"method": "r²SCAN", "program": "dft", "energy_above_hull_meV_per_atom": 0, "magnetic_order": "none"}, "notes_on_the_results": {"notes": ["Without the coupling, the valence edge at the zone-boundary point k = (0.5, 0.5, −0.5) has three levels within 264 meV. With it, the second pair of levels there lies 214 meV lower than the first, and the third 265 meV lower. The closest fit to one threefold level has a split-off energy of 14 meV. That doesn't count as a value, since unrelated levels can fit so small an energy by chance.", "Without the coupling, the conduction edge isn't a threefold level that lies clear of the other bands, so it gets no split-off energy."]}, "run_times": {"this_property": ["r²SCAN+SOC single point with band energies (12 atoms, 48 k-points, with a search for the band edges over many further k-points): 11 s on 16 vCPUs (Intel Xeon)."]}}